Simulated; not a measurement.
{"formula": "AgInSe2", "space_group": "P3m1", "property": "surface energy and work function", "of": {"face": "(1 1 -2 0)", "termination": "AgInSe2, with AgInSe2 at 2.14 Å beneath it as cut"}, "method": {"name": "r²SCAN+rVV10 on a slab", "program": "dft", "known_error": "In our r²SCAN tests, work functions were 0.2 eV too low on average and up to 0.7 (37 faces of 16 crystals), and five elements' mean surface energies within 21% of measurement; compounds' are untested."}, "notes": ["The surface stress is rough: in our test on one face of a metal, it went from 0.8 to 1.9 N/m with the mesh and the thickness.", "The cut breaks 3.8 Ag–Se (2.56 Å) and 3.8 In–Se (2.71 Å) bonds per nm², for the two new faces together.", "The slab is bare and stoichiometric. A learned potential (PET-OMat) chose its cut and starting positions, from which r²SCAN+rVV10 relaxed it. A reconstruction may have been missed, and no other thickness was tried.", "The remaining notes are on the crystal's structure and ground state.", "r²SCAN+rVV10 puts Cu's and Ag's filled d levels too high, so such a compound's gap is typically 0.6 to 1.1 eV too narrow, and can close."], "caution": "Some of these results are doubtful; see the notes after them.", "structure": {"cell": {"a": 4.288, "c": 7.001}, "sites": [["Ag", "1a", 0, 0, 0], ["In", "1b", "1/3", "2/3", 0.4533], ["Se", "1a", 0, 0, 0.6114], ["Se", "1b", "1/3", "2/3", 0.0952]], "relaxed_in": "r²SCAN+rVV10", "starting_structure": "a calculated one from the Alexandria database", "slab": {"atoms": 28, "thickness_A": 15.0, "surface_cell": {"a": 7.0, "b": 7.43, "gamma": 90.0}}}, "values": {"surface_energy_J_per_m2": 0.25, "work_function_eV": 5.09, "tensile_surface_stress_averaged_over_directions_N_per_m": 1.0, "outer_atoms_move_out_from_slab_middle_A": {"Ag": -0.79, "Se": {"least": -0.34, "greatest": 0.6}, "In": -0.57}}, "ground_state": {"method": "r²SCAN+rVV10", "program": "dft", "energy_above_hull_meV_per_atom": 94, "magnetic_order": "none"}, "notes_on_the_results": {"notes": ["Relaxing moves Ag atoms by up to 1.1 Å, so the values are of a face that has rearranged, and may no longer end as it was cut.", "The atoms of so soft a crystal can stay where the learned potential left them, with forces under the limit, so the outer atoms' moves are unsure.", "The remaining notes are on the crystal's structure and ground state.", "The crystal lies 94 meV per atom above another structure of this formula, a measured one (COD 1509409) in space group I-42d."]}, "run_times": {"this_property": ["The learned potential PET-OMat, first guess at the structure, which DFT may not use (4 atoms): 12 s on 4 vCPUs (Intel Xeon).", "The learned potential PET-OMat, screening and relaxations of candidate slabs, 3 runs (at most 112 atoms): from 23 s (1 face) to 2.3 min (12 faces) on 16 vCPUs (AMD EPYC), summing to 3.8 min.", "r²SCAN+rVV10 relaxation in a fixed cell, 3 runs (cell with vacuum): from 16 s (8 atoms, 81 k-points, 4 steps) to 2.4 min (32 atoms, 30 k-points, 7 steps) on 16 vCPUs (Intel Xeon), summing to 4.5 min.", "r²SCAN+rVV10 single point, 3 runs: from 25 s (8 atoms, 169 k-points, cell with vacuum) to 3.5 min (4 atoms, 1,984 k-points) on 4 vCPUs (Intel Xeon), summing to 4.7 min.", "r²SCAN+rVV10 single point, 3 runs: from 65 s (8 atoms, 1,008 k-points) to 2.0 min (28 atoms, 64 k-points, cell with vacuum) on 16 vCPUs (Intel Xeon), summing to 4.9 min.", "Together these used 3.8 vCPU-hours.", "These runs were for 3 cuts of its faces together."]}}